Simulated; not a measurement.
{"formula": "Ba3CaPt2O9", "space_group": "P-3m1", "property": "plasma frequency and Fermi velocity", "method": {"name": "r²SCAN", "program": "The DFT code and BoltzTraP2 26.3.1", "known_error": "In our tests on 28 metals, its plasma frequencies missed the measured ones by 13% in the median and were mostly too high, most of all in the magnets Fe and FeSn, at 1.7 and 2.6 times the measured."}, "notes": ["BoltzTraP2 interpolated the bands from 306 irreducible k-points. The sums over the Fermi surface are at 300 K, without spin–orbit coupling. The plasma frequency is Drude's, unscreened. All electrons are taken to have one mean free path λ, which isn't calculated. Correlations that make electrons heavier are left out.", "These are the figures of the magnetic order that is given, and can change much with that order.", "The remaining notes are on the crystal's structure and ground state.", "Without a U, r²SCAN can turn an insulating oxide or halide with moments into a metal.", "r²SCAN can give a metal moments that are too large, or that the real one lacks, and can choose the wrong order."], "caution": "The crystal's structure or ground state is in some doubt; see the notes after the results.", "values": {"plasma_frequency_eV": 1.33, "rms_fermi_velocity_1e5_m_per_s": 1.37, "resistivity_times_mean_free_path_1e-16_ohm_m2": 40.4, "lowest_plasma_frequency_eV": 1.25, "highest_plasma_frequency_eV": 1.48, "resistivity_times_mean_free_path_along_best_axis_1e-16_ohm_m2": 31.3, "resistivity_times_mean_free_path_along_worst_axis_1e-16_ohm_m2": 47.3, "spin_polarisation_of_current_percent": -100}, "structure": {"cell": {"a": 5.843, "c": 7.184}, "sites": [["Ba", "1a", 0, 0, 0], ["Ba", "2d", "1/3", "2/3", 0.3304], ["Ca", "1b", 0, 0, 0.5], ["Pt", "2d", "1/3", "2/3", 0.8392], ["O", "3e", 0.5, 0, 0], ["O", "6i", 0.1782, 0.8218, 0.6835]], "relaxed_in": "r²SCAN", "starting_structure": "a calculated one from the Alexandria database"}, "ground_state": {"method": "r²SCAN", "program": "dft", "energy_above_hull_meV_per_atom": 31, "magnetic_order": "ferromagnetic"}, "notes_on_the_results": {"notes": ["The plasma frequency is 1.25 eV in the ab plane and 1.48 along c, with a root mean square of 1.33.", "The resistivity times λ is 47.3 × 10⁻¹⁶ Ω m² in the ab plane and 31.3 along c, with a harmonic mean of 40.4.", "The mean plasma frequency is 0.01 eV for the majority spin and 1.33 eV for the minority spin, which add in squares. In these sums the two spins have 0.00 and 0.52 states per eV and atom. With one relaxation time, the current's spin polarisation is 100%, in favour of the minority spin.", "The remaining notes are on the crystal's structure and ground state.", "Another structure of this formula, one built by analogy with a form of Ba₃CaIr₂O₉, in space group C2/c, lies 27 meV per atom below the crystal.", "The Pt ions lie on a symmetry axis and, by a rough count from the net moment, may have their d level partly filled. Uniform strains that split it led to no clearly lower state, but no run started from a Jahn–Teller distortion that alternates from ion to ion. So r²SCAN could have missed a gap that needs such a distortion, or an order of the orbitals or charges.", "The ground state's Fermi level lies about 0.3 eV below a gap of about 1.2 eV, with 2 holes between them for every 15 atoms.", "The moments vanish in a run with spin–orbit coupling, so the magnetic order that is given may exist only without it."]}, "run_times": {"this_property": ["r²SCAN single point with band energies, 5 runs (15 atoms, 576 k-points, spin-polarised): from 22 s (bands at 101 k-points) to 40 s (bands at 320 k-points) on 16 vCPUs (AMD EPYC), summing to 2.6 min.", "BoltzTraP2, band interpolation and Boltzmann transport, 3 runs (15 atoms): from 5 s (9 bands, 55 irreducible k-points) to 5 s (10 bands, 306 irreducible k-points) on 4 vCPUs (AMD EPYC), summing to 15 s.", "Together these used 43 vCPU-minutes."]}}